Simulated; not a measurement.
{"formula": "LiTaO3", "space_group": "R3c", "property": "relaxed structure and ground state", "method": {"name": "r²SCAN+rVV10", "program": "dft", "spin_orbit_shift_from": {"band gap": "r²SCAN+rVV10+SOC", "formation energy": "r²SCAN+rVV10+SOC"}, "in_general": "The crystal is relaxed with density functional theory in a plane-wave PAW code, using r²SCAN+rVV10, with spin. That is r²SCAN, a meta-GGA functional, with the nonlocal rVV10 term for dispersion forces. DFT starts from a learned potential's guess (PET-MAD or PET-OMat) where that lies near the starting structure, and from the starting structure too where the guess goes far. A few collinear magnetic orders are tried wherever a moment survives, and the relaxation keeps the starting symmetry unless such an order lowers it. All this is at 0 K, for perfectly ordered crystals, without zero-point energy, spin–orbit coupling or a Hubbard U."}, "values": {"volume_Å3_per_atom": 10.4, "density_g_per_cm3": 7.53, "formation_energy_eV_per_atom": -2.982, "cohesive_energy_eV_per_atom": 6.68, "band_gap_eV": 4.38, "least_direct_gap_eV": 4.41, "formation_energy_with_spin_orbit_eV_per_atom": -2.98, "band_gap_with_spin_orbit_eV": 4.26, "magnetic_order": "none"}, "structure": {"cell": {"a": 5.116, "c": 13.766}, "sites": [["Li", "6a", 0, 0, 0], ["Ta", "6a", 0, 0, 0.2166], ["O", "18b", 0.0449, 0.3443, 0.2855]], "relaxed_in": "r²SCAN+rVV10", "starting_structure": "a measured one from the Crystallography Open Database", "before_relaxation": {"space_group": "R3c", "cell": {"a": 5.154, "c": 13.783}, "sites": [["Li", "6a", 0, 0, 0], ["Ta", "6a", 0, 0, 0.2201], ["O", "18b", 0.0495, 0.3434, 0.289]]}}, "measured": ["Measured at 293 K: a = 5.154 Å and c = 13.783 Å (Hsu et al., Acta Crystallographica B, 1997; COD 2101846). The relaxed volume is 1.6% smaller. In the measured cell, the relaxed fractional coordinates put every atom within 0.04 Å of its measured place."], "notes_on_the_results": {"notes": ["Relaxed LiTaO₃: space group R3c, 10 atoms in the primitive cell, 10.40 Å³ per atom, 7.53 g/cm³", "Neighbours: Li has 6 O (3 at 2.02 and 3 at 2.27 Å) [LiO₆ octahedron, uneven bonds, angles 74 to 110°]. Ta has 6 O (3 at 1.91 and 3 at 2.07 Å) [TaO₆ octahedron, angles 82 to 98°]. O has 2 Ta at 1.91 and 2.07 Å and 2 Li at 2.02 and 2.27 Å. The shortest Li–Ta distance is 2.98 Å, Li–Li 3.74 Å and Ta–Ta 3.74 Å.", "Formation energy: −2.982 eV per atom, from bcc Li (space group Im-3m), bcc Ta (space group Im-3m) and O₂ molecules.", "Magnetism: no moments survive from a start with parallel spins.", "Band gap (r²SCAN+rVV10): 4.38 eV, indirect, from a point near k = (0.01, 0.03, 0.48) to Γ. At their nearest, the two edges' k-points lie 0.22 Å⁻¹ apart. The least direct gap is 4.41 eV, at Γ. Here k is in the reciprocal axes of the conventional cell.", "Band gap in r²SCAN+rVV10, with spin–orbit coupling: 4.26 eV, against 4.38 eV without it. With it the least direct gap is 4.28 eV.", "In r²SCAN+rVV10 the coupling raises the formation energy by 0.002 eV per atom, to −2.980."]}, "run_times": {"this_calculation": ["r²SCAN+rVV10 single point, 3 runs (10 atoms): from 4 s (108 k-points, spin-polarised) to 6 s (432 k-points) on 4 vCPUs, summing to 14 s.", "r²SCAN+rVV10 relaxation (10 atoms, 108 k-points, 6 steps): 12 s on 4 vCPUs (Intel Xeon).", "r²SCAN+rVV10 single point with band energies, 4 runs (10 atoms, 108 k-points): from 5 s (bands at 30 k-points) to 8 s (bands at 66 k-points) on 4 vCPUs, summing to 25 s.", "r²SCAN+rVV10+SOC single point with band energies (10 atoms, 4×4×4 k-mesh, bands at 10 k-points): 7 s on 4 vCPUs (AMD EPYC 9R45).", "r²SCAN+rVV10+SOC single point with band energies (10 atoms, 4×4×4 k-mesh, with a search for the band edges over many further k-points): 3 s on 16 vCPUs (AMD EPYC).", "Together these used 4.7 vCPU-minutes."]}}